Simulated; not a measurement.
{"material": "amorphous Si₇₃Al₂₇ oxide", "nominal_atomic_percent": {"Al": 9.42, "O": 65.1, "Si": 25.48}, "how_its_cells_were_made": "The learned potential PET-MAD-S 1.6 cooled 6 melts of about 102 atoms (starting temperature 4300 to 4500 K) at 94 to 99 K/ps, with its pressure corrected to DFT's, to 45% of their starting temperature, and then to 300 K in a few ps. VASP, in r²SCAN+rVV10 without spin, then relaxed each glass's atoms and volume at 0 K. Springs kept the hot anions from pairing. So fast a quench leaves more disorder than a real glass has, and the composition may really crystallise or unmix.", "cell": "Number 2 of 6. One cell's values scatter about the glass's.", "atoms_in_the_cell": {"Al": 10, "O": 67, "Si": 26}, "structure": {"method": "A learned potential's quench, last relaxed in r²SCAN+rVV10 by our DFT code.", "cubic_cell_side_angstrom": 11.298, "positions_angstrom": {"Al": [[10.85, 8.63, 0.27], [5.31, 4.65, 1.42], [8.42, 3.83, 8.95], [5.98, 7.23, 1.45], [7.56, 10.87, 3.22], [10.01, 8.4, 6.89], [7.75, 7.83, 5.33], [5.68, 5.56, 5.65], [10.82, 1.07, 8.17], [9.86, 5.66, 6.77]], "O": [[10.49, 1.24, 0.46], [7.05, 5.01, 4.8], [7.17, 8.02, 0.54], [4.97, 8.17, 2.45], [4.14, 10.65, 2.96], [4.48, 5.45, 9.21], [8.56, 2.47, 5.03], [8.82, 7.04, 6.5], [8.91, 4.51, 3.19], [3.43, 0.99, 9.08], [6.16, 3.21, 1.02], [9.1, 9.45, 10.74], [0.19, 4.64, 10.57], [4.56, 1.56, 4.47], [5.59, 9.82, 6.89], [0.51, 0.49, 2.5], [3.03, 0.8, 6.51], [5.36, 1.1, 10.95], [0.12, 0.51, 5.01], [3.91, 7.95, 9.94], [1.87, 4.71, 3.9], [8.26, 2.67, 7.67], [1.16, 5.68, 1.58], [10.0, 9.31, 8.37], [2.19, 5.98, 6.14], [4.14, 8.87, 4.88], [5.04, 6.16, 0.35], [9.67, 0.66, 6.73], [9.58, 0.46, 9.49], [2.52, 5.86, 10.76], [7.56, 10.36, 8.59], [1.09, 4.98, 8.18], [9.11, 3.02, 10.3], [10.57, 9.47, 5.66], [7.12, 0.6, 6.43], [7.04, 4.78, 9.27], [1.65, 3.17, 1.67], [3.82, 1.71, 1.9], [11.15, 6.92, 6.97], [6.1, 7.37, 5.81], [8.05, 9.36, 6.21], [9.81, 4.88, 8.4], [11.21, 2.67, 8.63], [6.4, 9.82, 3.99], [2.05, 1.82, 4.17], [3.1, 3.42, 5.87], [1.85, 7.55, 8.37], [0.3, 7.27, 10.89], [5.61, 4.63, 7.05], [8.08, 7.16, 3.75], [6.58, 5.68, 2.24], [6.23, 0.9, 2.37], [4.12, 7.75, 7.33], [0.37, 10.12, 0.4], [10.81, 2.72, 3.68], [8.92, 11.16, 4.25], [10.13, 4.5, 5.57], [0.99, 0.22, 8.1], [3.72, 4.62, 2.04], [3.02, 9.94, 8.22], [5.23, 2.91, 9.0], [4.26, 5.52, 4.71], [3.43, 2.87, 10.92], [7.85, 1.18, 0.29], [8.01, 10.25, 1.71], [9.7, 8.21, 1.48], [1.82, 0.95, 0.3]], "Si": [[9.01, 10.15, 9.27], [7.09, 10.38, 7.02], [5.61, 4.45, 8.62], [4.62, 0.89, 2.99], [8.32, 1.71, 6.43], [9.23, 1.55, 10.84], [4.95, 8.5, 6.21], [0.99, 5.89, 11.28], [6.39, 1.65, 0.79], [2.65, 2.19, 0.88], [2.87, 4.89, 5.15], [4.37, 1.95, 9.95], [1.33, 6.37, 7.41], [2.58, 0.19, 7.97], [4.91, 9.33, 3.52], [9.6, 3.57, 4.36], [2.14, 4.6, 2.31], [0.53, 1.46, 3.79], [3.18, 1.9, 5.32], [8.39, 8.95, 0.92], [3.98, 6.38, 10.4], [10.11, 10.95, 5.31], [0.45, 0.32, 0.91], [7.72, 5.6, 3.48], [3.22, 8.38, 8.52], [11.25, 4.21, 9.03]]}}, "density": {"method": "The volume that VASP's r²SCAN+rVV10 gave after the learned potential's quench.", "known_error": "It was 4% from the measured density (root mean square) in 45 oxide glasses and dense films.", "g_per_cm3": 2.39}, "thermal_conductivity": {"method": "Calculated by the harmonic theory of Allen and Feldman, in r²SCAN+rVV10 without spin, by our plane-wave PAW DFT code. That relaxed the cell's atoms again at its volume, to 0.003 eV/Å, and found its force constants by perturbation theory, at 500 eV and Γ. They were interpolated to 4×4×4 wavevectors, with the long-ranged forces of the Born charges. A mode's diffusivity sums its couplings to the others by the heat flux, and we gave that sum's delta function a Gaussian's standard deviation of 1.5 meV, which is four spacings of the lower half of the modes. The modes have Bose–Einstein statistics, and the structure is frozen at every temperature. Anharmonicity, the long free paths of sound waves, any electrons' heat and a film's interfaces are left out.", "known_error": "It usually reads low, and it failed its check on films. For about 55 bulk oxide glasses at room temperature, it gave a median 0.8 of the measured value, and 0.65 to 1.1 for eight in ten. About a quarter of those were measured as diffusivities, which we multiplied by our own heat capacities. For 19 oxide and nitride films the median was 0.8 too, but that range was 0.5 to 1.6, and it predicted the changes between one laboratory's films no better than assuming none. In–Zn and In–Ga–Zn oxides read 0.45 to 0.75, and no oxide of Hf or Zr could be checked. Other temperatures are nearly unchecked, and the cold values can be much lower still, as Si₃N₄'s was at 100 K.", "at_300_k_w_per_m_k": 0.968, "along_x_y_and_z_at_300_k_w_per_m_k": [0.863, 1.06, 0.982], "by_temperature_w_per_m_k": {"100 K": 0.465, "150 K": 0.66, "200 K": 0.796, "250 K": 0.895, "300 K": 0.968, "400 K": 1.07, "500 K": 1.13, "600 K": 1.17}}, "dielectric_response": {"method": "Perturbation theory in r²SCAN+rVV10 by our DFT code, on a shifted 2×2×2 mesh, with the ions' part from the harmonic modes at Γ. One soft mode can dominate that part in a cell.", "known_error": "These weren't themselves checked against measurements. In 356 oxide cells both constants were a median 2% above those of a method in VASP, whose static constant erred by about 25% against measured oxides. That one was 1.6 to 1.8 times too high for five of nine films with much La or Zr, and only 0.4 to 0.6 of the four highest measured constants, those of Nb₂O₅, SrTa₂O₆, LaLuO₃ and a bismuth borate.", "electronic_dielectric_constant": 2.27, "static_dielectric_constant": 4.83, "mean_born_charges_e": {"Al": 2.68, "O": -1.64, "Si": 3.2}}, "run_times": ["r²SCAN+rVV10 relaxation, perturbation theory with a field and Allen–Feldman sums in our DFT code (103 atoms): 436 s on 16 vCPUs (AMD EPYC)."]}